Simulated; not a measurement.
{"formula": "La3Cu3Si", "space_group": "C2/m", "property": "plasma frequency and Fermi velocity", "method": {"name": "r²SCAN", "program": "The DFT code and BoltzTraP2 26.3.1", "known_error": "In our tests on 28 metals, its plasma frequencies missed the measured ones by 13% in the median and were mostly too high, most of all in the magnets Fe and FeSn, at 1.7 and 2.6 times the measured."}, "notes": ["BoltzTraP2 interpolated the bands from 1573 irreducible k-points. The sums over the Fermi surface are at 300 K, without spin–orbit coupling. The plasma frequency is Drude's, unscreened. All electrons are taken to have one mean free path λ, which isn't calculated. Correlations that make electrons heavier are left out.", "These are the figures of the magnetic order that is given, and can change much with that order."], "caution": "The crystal's structure or ground state is in some doubt; see the notes after the results.", "values": {"plasma_frequency_eV": 2.06, "rms_fermi_velocity_1e5_m_per_s": 2.44, "resistivity_times_mean_free_path_1e-16_ohm_m2": 30.9, "lowest_plasma_frequency_eV": 1.79, "highest_plasma_frequency_eV": 2.5, "resistivity_times_mean_free_path_along_best_axis_1e-16_ohm_m2": 21.8, "resistivity_times_mean_free_path_along_worst_axis_1e-16_ohm_m2": 39.5, "spin_polarisation_of_current_percent": -7}, "structure": {"cell": {"a": 10.982, "b": 4.161, "c": 15.81, "beta": 112.66}, "sites": [["La", "4i", 0.0823, 0, 0.4071], ["La", "4i", 0.0912, 0, 0.9224], ["La", "4i", 0.2769, 0, 0.2282], ["Cu", "4i", 0.3854, 0, 0.4372], ["Cu", "4i", 0.3962, 0, 0.9229], ["Cu", "4i", 0.424, 0, 0.7649], ["Si", "4i", 0.2248, 0, 0.6226]], "relaxed_in": "r²SCAN", "starting_structure": "a calculated one from the Alexandria database"}, "ground_state": {"method": "r²SCAN", "program": "dft", "energy_above_hull_meV_per_atom": 55, "magnetic_order": "ferromagnetic", "kind_of_order_is_decided_in_this_method": false}, "notes_on_the_results": {"notes": ["The plasma frequency is 2.50 eV along b, 1.80 at 3° from [10−1] and 1.79 at 24° from the normal to the bc plane, with a root mean square of 2.06.", "The resistivity times λ is 21.8 × 10⁻¹⁶ Ω m² along b, 38.5 at 16° from [101] and 39.5 at 6° from [10−1], with a harmonic mean of 30.9.", "The mean plasma frequency is 1.40 eV for the majority spin and 1.51 eV for the minority spin, which add in squares. In these sums the two spins have 0.27 and 0.38 states per eV and atom, with root-mean-square velocities of 2.58 and 2.33 × 10⁵ m/s. With one relaxation time, the current's spin polarisation is 7%, in favour of the minority spin.", "The remaining notes are on the crystal's structure and ground state.", "The crystal's relaxation moved far from the starting structure.", "The magnetic order is undecided, since a rougher run with opposed spins, which are slight within the atomic spheres, ended near or below parallel spins and wasn't followed up. DFT often gives a metal weak moments that the real one lacks, so this one's may not be real."]}, "run_times": {"this_property": ["r²SCAN single point with band energies, 11 runs (14 atoms, 288 k-points, spin-polarised): from 54 s (bands at 64 k-points) to 3.1 min (bands at 320 k-points) on 16 vCPUs, summing to 23 min.", "BoltzTraP2, band interpolation and Boltzmann transport, 4 runs (14 atoms): from 3 s (19 bands, 64 irreducible k-points) to 12 s (20 bands, 1,573 irreducible k-points) on 4 vCPUs (Intel Xeon), summing to 22 s.", "Together these used 6.3 vCPU-hours."]}}